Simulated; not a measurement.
{"series": "Capture at the levels of O_N–Zr_Al in wurtzite AlN", "what_changes": "the charge", "about": "These values are gathered from the members' own records, and the series may have further members that aren't given here. A pair of members is compared in the methods that have both. The methods disagree on it if two put it in opposite orders, each by more than any stated margin, and it's otherwise too close to tell if one is within that margin. Signs are counted likewise. A percentage is null where the mean size is within the margin. Agreement between methods doesn't show that they're right.", "quantities": [{"quantity": "the level above the valence band, in eV", "methods_and_checks": ["DFT, in supercells of 120 to 224 sites, with the screened hybrid HSE06, r²SCAN with 1/ε∞ of exact exchange (DD-r²SCAN), the middle-range hybrid HISS and plain r²SCAN. Each has its own band edges and its own curves, along the line between the two charges' minima. A small v is a vacancy. HSE06's levels passed their lab check, missing 55 measured ones, mostly in Si, Ge and GaN, by 0.13 eV on average (10% of the gap), while HISS's and r²SCAN's failed it. HSE06's differences within a host missed by 0.14 eV, nearly their own mean size, its only three in oxides were about 0.4 eV too shallow, and no gate oxide or silicon nitride was checked."], "members": [{"member": "(+2/+1)", "note": "Its own record has further notes.", "HSE06": 3.61, "DD-r²SCAN": 4.08, "HISS": 4.04, "r²SCAN": 3.1}, {"member": "(+1/0)", "note": "Its own record has further notes.", "HSE06": 4.44, "DD-r²SCAN": 4.93, "HISS": 5.01, "r²SCAN": 3.78}, {"member": "(0/-1)", "note": "Its own record has further notes. In O_N–Zr_Al(-1), O has left its site.", "HSE06": 4.69, "DD-r²SCAN": 5.3, "HISS": 5.29, "r²SCAN": 4.2}], "agreement": {"margin": 0.03, "all methods": {"on_each_member's_sign": {"agree": 3, "disagree": 0}, "on_each_pair's_order": {"agree": 3, "disagree": 0}}, "DD-r²SCAN against HSE06": {"on_each_member's_sign": {"agree": 3, "disagree": 0}, "on_each_pair's_order": {"agree": 3, "disagree": 0}, "mean_difference": 0.523, "mean_absolute_difference_as_percent_of_the_mean_size": 12.3, "mean_absolute_difference_in_changes_between_members_as_percent_of_their_mean_size": 13.0}, "HISS against HSE06": {"on_each_member's_sign": {"agree": 3, "disagree": 0}, "on_each_pair's_order": {"agree": 3, "disagree": 0}, "mean_difference": 0.533, "mean_absolute_difference_as_percent_of_the_mean_size": 12.6, "mean_absolute_difference_in_changes_between_members_as_percent_of_their_mean_size": 15.7}, "r²SCAN against HSE06": {"on_each_member's_sign": {"agree": 3, "disagree": 0}, "on_each_pair's_order": {"agree": 3, "disagree": 0}, "mean_difference": -0.553, "mean_absolute_difference_as_percent_of_the_mean_size": 13.0, "mean_absolute_difference_in_changes_between_members_as_percent_of_their_mean_size": 15.7}}}, {"quantity": "the mean of the two charges' relaxation energies, in eV", "methods_and_checks": ["DFT, in supercells of 120 to 224 sites, with the screened hybrid HSE06, r²SCAN with 1/ε∞ of exact exchange (DD-r²SCAN), the middle-range hybrid HISS and plain r²SCAN. Each has its own band edges and its own curves, along the line between the two charges' minima. A small v is a vacancy. These missed their lab check: 20 in HSE06, mostly in GaN, were too large by 0.17 eV on average (53% of their mean), as an offset and not a factor, though changes within a host were good to 28%."], "members": [{"member": "(+2/+1)", "note": "Its own record has further notes.", "HSE06": 0.83, "DD-r²SCAN": 0.88, "HISS": 0.9, "r²SCAN": 0.81}, {"member": "(+1/0)", "note": "Its own record has further notes.", "HSE06": 0.81, "DD-r²SCAN": 0.89, "HISS": 0.86, "r²SCAN": 0.83}, {"member": "(0/-1)", "note": "Its own record has further notes. In O_N–Zr_Al(-1), O has left its site.", "HSE06": 1.29, "DD-r²SCAN": 1.3, "HISS": 1.39, "r²SCAN": 1.21}], "agreement": {"margin": 0.03, "all methods": {"on_each_member's_sign": {"agree": 3, "disagree": 0}, "on_each_pair's_order": {"disagree": 0}}, "DD-r²SCAN against HSE06": {"on_each_member's_sign": {"agree": 3, "disagree": 0}, "on_each_pair's_order": {"disagree": 0}, "mean_difference": 0.0467, "mean_absolute_difference_as_percent_of_the_mean_size": 4.8, "mean_absolute_difference_in_changes_between_members_as_percent_of_their_mean_size": 14.6}, "HISS against HSE06": {"on_each_member's_sign": {"agree": 3, "disagree": 0}, "on_each_pair's_order": {"disagree": 0}, "mean_difference": 0.0733, "mean_absolute_difference_as_percent_of_the_mean_size": 7.5, "mean_absolute_difference_in_changes_between_members_as_percent_of_their_mean_size": 10.4}, "r²SCAN against HSE06": {"on_each_member's_sign": {"agree": 3, "disagree": 0}, "on_each_pair's_order": {"disagree": 0}, "mean_difference": -0.0267, "mean_absolute_difference_as_percent_of_the_mean_size": 4.1, "mean_absolute_difference_in_changes_between_members_as_percent_of_their_mean_size": 20.8}}}, {"quantity": "the classical barrier to capturing an electron, in eV, where the level is in the gap and the curves give one under 2.5", "methods_and_checks": ["DFT, in supercells of 120 to 224 sites, with the screened hybrid HSE06, r²SCAN with 1/ε∞ of exact exchange (DD-r²SCAN), the middle-range hybrid HISS and plain r²SCAN. Each has its own band edges and its own curves, along the line between the two charges' minima. A small v is a vacancy. These missed their lab check: half of 16 in HSE06 were 0.12 to 2.3 eV where the measured activation energy is under 0.09, so a high one doesn't show that the real capture is slow."], "members": [{"member": "(+2/+1)", "note": "Its own record has further notes. HSE06's, DD-r²SCAN's, HISS's and r²SCAN's rest on an extended curve."}, {"member": "(+1/0)", "note": "Its own record has further notes. DD-r²SCAN's and HISS's rest on an extended curve.", "HSE06": 0.06, "r²SCAN": 0.04}, {"member": "(0/-1)", "note": "Its own record has further notes. In O_N–Zr_Al(-1), O has left its site.", "DD-r²SCAN": 0.01, "HISS": 0.01}]}]}